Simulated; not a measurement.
{"property": "XPS core-level shifts at a defect", "host": "zircon, ZrSiO₄", "formula": "ZrSiO4", "space_group": "I4_1/amd", "defect": "F on a site of O next to P on a site of Si", "symbol": "F_O–P_Si(0)", "charge": 0, "series": ["Core-level shifts of P in zircon, ZrSiO₄", "Core-level shifts of F in zircon, ZrSiO₄", "Core-level shifts of the host's atoms around a guest on a site of O next to P on a site of Si in zircon, ZrSiO₄"], "method": "Every value is calculated by DFT, and not measured, in the plane-wave PAW program VASP 6.6.1. The cell has 180 sites, on a lattice from r²SCAN in our DFT code, with one mean-value k-point, a cutoff of 410 eV and the PAW files F, O, P_GW, Si_GW and Zr_sv. The start is the lowest state of this charge in an earlier search of many sites, shapes and spins, in r²SCAN and HSE06. Its relaxation is in the meta-GGA r²SCAN, as a closed shell. That state's bonds, charges and core levels are used to choose at most three atoms, within 5.5 Å of the defect. On that structure, r²SCAN, the screened hybrid HSE06 and the GGA PBEsol give each one's binding energy as the difference of two total energies (ΔSCF), without and with a whole core hole. Its electron leaves the cell, the valence electrons relax, and the atoms and the other core electrons are held. The hole has no spin, and there is no spin–orbit coupling. Such an energy holds a constant of the PAW file, so only its shift is given, from a reference in the same supercell. Our own code aligns each cell with the perfect one by its far atoms' core levels, and takes out the potential of a charged defect's images, as Kumagai and Oba's point charges (Phys. Rev. B 89, 195205) in the crystal's calculated static permittivity. Bader charges are from critic2, with the smooth valence density summed in the whole density's basins, so they can differ from all-electron ones. The warm-ups start from neutral atoms' density, which in a charged cell draws a harmless warning from VASP's mixer (BRMIX).", "definitions": "A positive shift is to a higher binding energy. It's that between two peaks of one sample, with one Fermi level, in the limit of few defects. A defect that moves the Fermi level also moves all the peaks together, which isn't counted. A charged defect's own potential is counted, with no screening by free carriers or by a nearby defect of the other sign. The initial-state part is from the Kohn–Sham core level in the ground state, and the screening part is the rest, which is negative where the electrons screen the hole better than at the reference. The final state is the one that an SCF with a closed shell reached, and there are no satellites, widths or intensities. Few atoms lie beside a dilute defect, so a shift doesn't show that its peak could be seen. A small v is a vacancy.", "lab_check": "This method missed its lab check, whose mark was a mean miss of 25%. On 36 shifts of a host's atom with one or two known bonds changed, r²SCAN's mean miss was 0.63 eV, or 56% of the measured shifts' mean size (59% in HSE06 and 52% in PBEsol). Of the 34 that were measured at 0.3 eV or more, it gave 33 the right sign and 1 almost no shift, but it gave the smaller shift of Si–H in silicon the wrong sign. All are lines of O, C, Si, Ge or As, so no metal's line was checked, and none was measured at a lone defect in a bulk crystal. They are of the same bond at a surface, at an interface or in a film, where its strain, screening and charge differ. Our shift was too large in 13 of the 14 where our defect was charged (mostly O–H), and too small in 15 of the 22 where it was neutral. On 6 shifts between two forms of a guest, mostly in heavily doped or implanted samples, r²SCAN's mean miss was 2.55 eV (89%), with every sign right. Most of that miss is from two shifts in SiO₂ between forms of opposite charge, which it made about 2.5 times too large.", "known_error": "In our tests in r²SCAN, a cell about twice as large moved 35 shifts at 16 charged defects by a mean 0.02 eV (1.5% of their mean size) and at most 0.08, and 12 shifts at 6 neutral ones by a mean 0.04 eV (6%) and at most 0.15, at a deep defect in silicon. A cutoff of 600 eV with harder PAW files for the light elements moved 20 shifts by a mean 0.01 eV (0.7%). Like atoms' core levels in the perfect cells differ by up to 0.04 eV, and mostly by under 0.01, so a shift of under 0.1 eV means little. Searching 61 defects again, with three times the random moves, found a lower state at 7 of their 183 stable charges (4%).", "notes": ["In our tests on a few gas molecules, the frozen core of this PAW file for P made P 2p shifts about 8% larger than all-electron ΔSCF's in PySCF."], "lines": [{"line": "P 2p", "atom": "P1", "which": "the defect's own P", "neighbours_in_r²SCAN": "3 O at 1.57 to 1.59 Å and 1 Si at 2.34 Å", "Bader_charge_in_r²SCAN_e": 2.3, "against": "the line of P_Si(+1) in the same crystal", "shift_eV": {"r²SCAN": -2.42, "HSE06": -2.42, "PBEsol": -2.21}, "agreement_between_methods": "The three methods agree on the sign. They span 0.21 eV, or 9% of their mean size.", "parts_in_r²SCAN_eV": {"initial_state": -2.08, "screening": -0.34}, "alignment_and_images_included_in_r²SCAN_eV": -0.25, "reference_sites_in_r²SCAN": [{"neighbours": "4 O at 1.54 Å", "Bader_charge_e": 3.75}]}, {"line": "F 1s", "atom": "F2", "which": "the defect's own F", "neighbours_in_r²SCAN": "2 Zr at 2.08 to 2.22 Å and 2 O at 2.41 to 2.47 Å", "Bader_charge_in_r²SCAN_e": -0.76, "against": "the line of F_O(+1) in the same crystal", "shift_eV": {"r²SCAN": -3.29, "HSE06": -3.3, "PBEsol": -3.13}, "agreement_between_methods": "The three methods agree on the sign. They span 0.17 eV, or 5% of their mean size.", "parts_in_r²SCAN_eV": {"initial_state": -2.83, "screening": -0.46}, "alignment_and_images_included_in_r²SCAN_eV": -0.25, "reference_sites_in_r²SCAN": [{"neighbours": "1 Si at 1.68 Å and 2 Zr at 2.31 to 2.53 Å", "Bader_charge_e": -0.87}]}, {"line": "O 1s", "atom": "O3", "which": "the O whose bonds the defect changes most, or one of several such, which is on or near a site of its own, 1.6 Å from the nearest part of the defect", "neighbours_in_r²SCAN": "1 P at 1.57 Å and 2 Zr at 2.24 to 2.27 Å", "Bader_charge_in_r²SCAN_e": -1.47, "against": "the line of O in the perfect crystal", "shift_eV": {"r²SCAN": 0.6, "HSE06": 0.6, "PBEsol": 0.57}, "agreement_between_methods": "The three methods agree on the sign. They span 0.03 eV, or 5% of their mean size.", "parts_in_r²SCAN_eV": {"initial_state": 0.72, "screening": -0.12}, "alignment_and_images_included_in_r²SCAN_eV": 0.01, "reference_sites_in_r²SCAN": [{"neighbours": "1 Si at 1.62 Å and 2 Zr at 2.13 to 2.28 Å", "Bader_charge_e": -1.48}]}], "structure_in_r²SCAN": {"shape": "One P lies between the sites, with 3 O at 1.57 to 1.59 Å and 1 Si at 2.34 Å. One F lies on a 3-fold site of O, with 2 Zr at 2.08 to 2.22 Å and 2 O at 2.41 to 2.47 Å. A 4-fold site of Si is empty, 1.11 Å from the P and 1.76 Å from the F. Those two atoms are 2.84 Å apart.", "largest_force_eV_per_Å": 0.02, "triplet_above_the_closed_shell_at_this_structure_and_k_point_eV": 3.85, "nearest_and_most_shifted_atoms": {"columns": "atom, x, y and z (Å from the defect's middle), Bader charge (e), and initial-state shift (eV; F 1s, O 1s, P 2p, Si 2p and Zr 3d) from its own site in the perfect crystal, or for one of the defect's own atoms from its reference", "rows": ["P1 0.001 1.106 0.703 +2.30 -2.08", "F2 0.000 -1.206 -0.941 -0.76 -2.83", "O3 0.001 1.267 -0.858 -1.47 +0.72", "O4 1.180 0.222 1.305 -1.46 +0.45", "O5 -1.179 0.222 1.304 -1.46 +0.45", "Zr6 -0.002 -3.257 -1.283 +2.76 +0.06", "Zr7 -0.002 0.071 -2.753 +2.78 +0.12", "Si8 0.001 3.228 1.681 +3.14 +0.03", "O9 -0.009 -2.007 -3.211 -1.48 -0.02", "O10 -0.001 2.192 3.001 -1.44 -0.11", "O11 -1.250 3.564 0.633 -1.46 -0.20", "O12 1.253 3.563 0.633 -1.46 -0.21", "O13 -2.075 0.085 -2.328 -1.48 +0.01", "O14 2.075 0.087 -2.325 -1.48 +0.02", "O15 -1.216 -3.195 0.645 -1.48 +0.01", "O16 1.215 -3.195 0.647 -1.48 +0.00", "O17 0.000 4.542 2.773 -1.45 -0.47", "Zr18 -0.004 3.416 4.738 +2.74 -0.29", "O19 0.000 -1.138 5.194 -1.48 +0.18"]}, "references": {"F_O(+1)": "One F lies on a 3-fold site of O, with 1 Si at 1.68 Å and 2 Zr at 2.31 to 2.53 Å.", "P_Si(+1)": "One P lies on a 4-fold site of Si, with 4 O at 1.54 Å."}, "primitive_cell_Å": ["3.3114 3.3114 2.9940", "-3.3114 -3.3114 2.9940", "3.3114 -3.3114 -2.9940"], "supercell_matrix": [[-3, -2, -2], [2, 0, -1], [0, -1, 2]], "nearest_image_Å": 13.8}, "run_times": ["r²SCAN relaxation in VASP, with core levels and a triplet's single point, 3 runs (180 atoms): 1,321 to 1,967 s each on 16 vCPUs (AMD EPYC, Intel Xeon).", "r²SCAN relaxation of the perfect cell in VASP, with core levels (180 atoms): 726 s on 16 vCPUs (AMD EPYC).", "r²SCAN single point in VASP, and its Bader charges in critic2, 4 runs (180 atoms): 308 to 468 s each on 16 vCPUs (AMD EPYC, Intel Xeon).", "r²SCAN single points without a core hole and with each, in VASP, from a semilocal warm-up, 4 runs (180 atoms): 641 to 1,225 s each on 16 vCPUs (AMD EPYC, Intel Xeon).", "HSE06 single point without a core hole, in VASP, from a semilocal warm-up, 4 runs (180 atoms): 1,585 to 2,175 s each on 16 vCPUs (AMD EPYC, Intel Xeon).", "HSE06 single point with a core hole, in VASP, from a semilocal warm-up, 6 runs (180 atoms): 1,451 to 2,392 s each on 16 vCPUs (AMD EPYC).", "PBEsol single points without a core hole and with each, in VASP, from a semilocal warm-up, 4 runs (180 atoms): 291 to 741 s each on 16 vCPUs (AMD EPYC, Intel Xeon).", "PBEsol single point without a core hole, in VASP, from a semilocal warm-up (180 atoms): 254 s on 16 vCPUs (AMD EPYC)."]}